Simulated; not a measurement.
{"formula": "Zr2TlC", "space_group": "P6_3/mmc", "property": "phonon spectrum", "method": {"name": "harmonic phonons by finite displacements in r²SCAN", "program": "The DFT code for the forces and phonopy 4.13 for the interpolation, with our own scripts for the force constants and sums", "known_error": "In our tests on crystals that r²SCAN makes metals without moments, the entropy at 298 K was typically 2% from the measured one and at worst 13% too low (13 crystals), the highest optical frequency at Γ, without any longitudinal shift, typically 4% and at worst 14% (14), and the zone's boundary wasn't tested."}, "notes": ["The force constants are from frozen waves at 8 distinct wavevectors, on a superlattice that is at least 13 Å across.", "The electrons are smeared by 0.15 eV, which weakens any anomaly that comes from the Fermi surface.", "The sums over the modes are given whether or not the crystal survives to each temperature, and leave out anharmonicity, thermal expansion and the electrons' part.", "The k-points can move a metal's low modes far: in our tests a denser mesh raised one by half in one metal, and made a large imaginary one real in another.", "An instability that the Fermi surface causes between the calculated wavevectors could be missed, as could a weak one to a uniform strain.", "The Debye temperature is that of a Debye spectrum with the same mean frequency, and can lie far from the usual one, which rests on the sound waves.", "The dispersion's lines are in the reciprocal axes of the conventional cell, and run from Γ up to the wave that doubles the primitive cell. A point with * is interpolated, which is least sure for the lowest branches, and can make a real mode imaginary.", "The vibrations are calculated without spin–orbit coupling, which can shift them with such heavy atoms."], "structure": {"cell": {"a": 3.38, "c": 14.995}, "sites": [["Zr", "4f", "1/3", "2/3", 0.5819], ["Tl", "2c", "1/3", "2/3", 0.25], ["C", "2a", 0, 0, 0]], "relaxed_in": "r²SCAN", "starting_structure": "a calculated one from the Materials Project"}, "values": {"has_imaginary_modes": false, "highest_frequency_cm-1": 576, "optical_frequencies_at_gamma_cm-1": [46, 46, 57, 57, 66, 66, 94, 106, 145, 176, 176, 177, 177, 262, 270, 508, 520, 562, 562, 564, 564], "frequencies_at_zone_boundary_cm-1": {"A": [29, 29, 29, 29, 54, 54, 63, 63, 63, 63, 133, 133, 177, 177, 177, 177, 267, 267, 515, 515, 562, 562, 562, 562], "M": [53, 54, 83, 83, 91, 94, 172, 174, 176, 183, 186, 187, 187, 188, 229, 230, 242, 246, 489, 491, 563, 564, 564, 566], "L": [53, 53, 82, 82, 93, 93, 173, 173, 178, 178, 187, 187, 188, 188, 229, 229, 244, 244, 490, 490, 563, 563, 565, 565]}, "dispersion_cm-1": {"(ζ, 0, 0)": {"ζ = 0": [0, 0, 0, 46, 46, 57, 57, 66, 66, 94, 106, 145, 176, 176, 177, 177, 262, 270, 508, 520, 562, 562, 564, 564], "ζ = 1/8*": [38, 40, 48, 52, 55, 80, 83, 85, 106, 110, 113, 138, 179, 180, 191, 192, 258, 265, 510, 519, 558, 558, 564, 565], "ζ = 1/4": [50, 52, 67, 75, 77, 90, 122, 124, 129, 138, 166, 166, 184, 186, 213, 215, 247, 253, 508, 511, 552, 554, 567, 567], "ζ = 3/8*": [52, 54, 79, 83, 90, 93, 157, 157, 159, 161, 186, 189, 189, 190, 228, 229, 240, 245, 497, 498, 558, 559, 566, 567], "ζ = 1/2": [53, 54, 83, 83, 91, 94, 172, 174, 176, 183, 186, 187, 187, 188, 229, 230, 242, 246, 489, 491, 563, 564, 564, 566]}, "(ζ, ζ, 0)": {"ζ = 0": [0, 0, 0, 46, 46, 57, 57, 66, 66, 94, 106, 145, 176, 176, 177, 177, 262, 270, 508, 520, 562, 562, 564, 564], "ζ = 1/6*": [55, 57, 71, 76, 84, 91, 134, 135, 138, 140, 176, 176, 194, 197, 216, 217, 244, 249, 505, 507, 555, 556, 568, 569], "ζ = 1/4": [65, 67, 80, 80, 92, 93, 166, 167, 173, 173, 186, 189, 218, 218, 222, 224, 238, 240, 492, 492, 567, 568, 571, 572], "ζ = 1/3*": [72, 72, 80, 81, 93, 93, 183, 184, 184, 184, 186, 186, 221, 221, 225, 225, 240, 240, 486, 486, 575, 575, 576, 576], "ζ = 1/2": [53, 54, 83, 83, 91, 94, 172, 174, 176, 183, 186, 187, 187, 188, 229, 230, 242, 246, 489, 491, 563, 564, 564, 566]}, "(0, 0, ζ)": {"ζ = 0": [0, 0, 0, 46, 46, 57, 57, 66, 66, 94, 106, 145, 176, 176, 177, 177, 262, 270, 508, 520, 562, 562, 564, 564], "ζ = 1/8*": [8, 8, 14, 44, 44, 58, 58, 66, 66, 88, 111, 145, 176, 176, 177, 177, 263, 270, 509, 520, 562, 562, 564, 564], "ζ = 1/4*": [15, 15, 28, 40, 40, 60, 60, 66, 66, 78, 119, 142, 177, 177, 177, 177, 264, 269, 510, 519, 562, 562, 564, 564], "ζ = 3/8*": [22, 22, 35, 35, 41, 62, 62, 65, 65, 66, 127, 138, 177, 177, 177, 177, 265, 268, 512, 517, 562, 562, 563, 563], "ζ = 1/2": [29, 29, 29, 29, 54, 54, 63, 63, 63, 63, 133, 133, 177, 177, 177, 177, 267, 267, 515, 515, 562, 562, 562, 562]}}, "density_of_states": {"bin_width_cm-1": 40, "percent_of_modes": [1, 14, 13, 8, 20, 12, 7, 0, 0, 0, 0, 0, 8, 4, 13]}, "mean_frequency_cm-1": 248, "mean_frequency_by_element_cm-1": {"Zr": 193, "Tl": 77, "C": 530}, "debye_temperature_of_the_mean_frequency_K": 476, "widest_gap_cm-1": 216, "branch_groups": [{"branches": 16, "range_cm-1": [0, 230], "kinetic_energy_percent": {"Zr": 61, "Tl": 37}}, {"branches": 2, "range_cm-1": [238, 270], "kinetic_energy_percent": {"Zr": 99}}, {"branches": 2, "range_cm-1": [486, 520], "kinetic_energy_percent": {"C": 96}}, {"branches": 4, "range_cm-1": [552, 576], "kinetic_energy_percent": {"C": 97}}], "zero_point_energy_meV_per_atom": 46.2, "vibrational_free_energy_meV_per_atom": {"50 K": 46, "100 K": 42, "200 K": 26, "298 K": 0, "600 K": -119, "1000 K": -334}, "vibrational_entropy_J_per_K_mol_atoms": {"50 K": 3.5, "100 K": 10.1, "200 K": 21.1, "298 K": 29.2, "600 K": 45.2, "1000 K": 57.6}, "isochoric_heat_capacity_J_per_K_mol_atoms": {"50 K": 6.4, "100 K": 12.8, "200 K": 18.8, "298 K": 21.4, "600 K": 23.9, "1000 K": 24.5}, "isochoric_specific_heat_at_298_K_J_per_g_K": 0.215, "mean_on_site_force_constant_N_per_m": {"Zr": 223, "Tl": 78, "C": 203}, "rms_displacement_along_one_axis_at_298_K_Å": {"Zr": 0.058, "Tl": 0.088, "C": 0.068}, "rms_displacement_along_one_axis_at_0_K_Å": {"Zr": 0.033, "Tl": 0.034, "C": 0.054}, "rms_displacement_by_axis_at_298_K_Å": {"Zr": {"c": 0.058, "perpendicular to c": 0.059}, "Tl": {"c": 0.069, "perpendicular to c": 0.096}, "C": {"c": 0.073, "perpendicular to c": 0.065}}}, "ground_state": {"method": "r²SCAN", "program": "dft", "energy_above_hull_meV_per_atom": 0, "magnetic_order": "none"}, "notes_on_the_results": {"notes": ["The zone's boundary is listed only where a wave doubles the cell. The softest mode there has 59% of its kinetic energy on Tl and 38% on Zr, and moves the atoms mostly perpendicular to c. Tl moves furthest."]}, "run_times": {"this_property": ["r²SCAN single point (8 atoms, 1,024 k-points): 26 s on 4 vCPUs (Intel Xeon).", "r²SCAN single point, 32 runs: from 19 s (8 atoms, 1,024 k-points) to 6.1 min (32 atoms, 256 k-points) on 16 vCPUs, summing to 75 min.", "phonopy, phonon spectrum and thermal properties from given force constants (8 atoms): 2 s on 4 vCPUs (AMD EPYC).", "phonopy, phonon density of states from given force constants (8 atoms): 2 s on 4 vCPUs (AMD EPYC).", "phonopy, phonon dispersion from given force constants (8 atoms): 2 s on 4 vCPUs (AMD EPYC).", "Together these used 20 vCPU-hours."]}}